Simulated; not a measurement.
{"formula": "Pm3AuO6", "space_group": "P-1", "property": "electric field gradients and quadrupole couplings", "method": {"name": "r²SCAN", "program": "our DFT code", "known_error": "These runs use's own PAW data, which differ from the ground state's."}, "notes": ["The gradients are for atoms at rest. Vzz is the tensor's principal value of largest size. A coupling is the size of eQVzz/h, for the isotope's tabulated quadrupole moment Q (Stone, IAEA, INDC(NDS)-0833, 2021). A site's number counts its element's sites in the structure's order.", "Spin–orbit coupling is left out, which can move the gradients at and beside Au. In our tests it moved some heavy elements' by next to nothing, and Bi's in Bi₂Se₃ by over half.", "Any hyperfine field from the 4f moments of Pm is left out.", "The remaining notes are on the crystal's structure and ground state.", "Pm is calculated as trivalent, with its 4f electrons held in the core, so their moment and levels are left out. Its PAW file is pslibrary's, regenerated with an added f projector that was set by agreement with VASP.", "The gap in r²SCAN is usually too narrow, but the 4f levels that are left out, above all Pr's and Tb's, can really lie inside a wide gap, and make the real one narrower still.", "The ground state's values with spin–orbit coupling are our DFT code's without it, plus the changes that VASP finds in r²SCAN, since our DFT code can't add it with our PAW files that hold 4f electrons in the core."], "structure": {"cell": {"a": 3.774, "b": 5.659, "c": 7.086, "alpha": 90.95, "beta": 103.1, "gamma": 91.03}, "sites": [["Pm", "1a", 0, 0, 0], ["Pm", "2i", 0.3896, 0.4721, 0.7327], ["Au", "1b", 0, 0, 0.5], ["O", "2i", 0.1294, 0.7898, 0.2978], ["O", "2i", 0.1528, 0.2955, 0.38], ["O", "2i", 0.4852, 0.7446, 0.9814]], "relaxed_in": "r²SCAN", "starting_structure": "a guess, made by putting other elements into another crystal's structure, and relaxing or resizing it with learned potentials"}, "values": {"sites": {"Pm1": {"Vzz_1e21_V_per_m2": null}, "Pm2": {"Vzz_1e21_V_per_m2": null}, "Au": {"Vzz_1e21_V_per_m2": 14.6, "asymmetry": 0.45, "Vzz_axis": "at 84° to its shortest bond (to O)", "isotope": "197Au", "quadrupole_coupling_size_MHz": 193, "highest_NQR_line_MHz": 99.9}, "O1": {"Vzz_1e21_V_per_m2": 12.9, "asymmetry": 0.09, "isotope": "17O", "quadrupole_coupling_size_MHz": 7.96, "highest_NQR_line_MHz": 2.38}, "O2": {"Vzz_1e21_V_per_m2": 12.7, "asymmetry": 0.21, "isotope": "17O", "quadrupole_coupling_size_MHz": 7.87, "highest_NQR_line_MHz": 2.34}, "O3": {"Vzz_1e21_V_per_m2": -1.45, "asymmetry": 0.53, "isotope": "17O", "quadrupole_coupling_size_MHz": 0.896, "highest_NQR_line_MHz": 0.256}}}, "ground_state": {"method": "r²SCAN", "program": "our DFT code", "energy_above_hull_meV_per_atom": 0, "magnetic_order_without_4f_moments": "none"}, "notes_on_the_results": {"notes": ["In 10²¹ V/m², Vzz comes out as +28.6 (asymmetry 0.19) at Pm1 and −6.01 (asymmetry 0.53) at Pm2. That isn't given as a value, since the 4f electrons are frozen as a round shell, which leaves out their own gradient.", "By Löwdin's projections in our DFT code, Au's d orbitals hold 9.01 electrons, and dxy + dx²−y² − (dxz + dyz)/2 − dz² is −0.66, with z along the axis of Vzz. These counts move charge from anions to cations, so they compare only between sites with like neighbours, and to about 0.03 electron. A positive imbalance makes Vzz more positive, but uneven p orbitals, which aren't counted, often outweigh it.", "The gradient at Au is less sure than the known error says. Those of linear gold(I) were 11 to 38% too small, and those of square-planar gold(III) up to 1.9 mm/s off, most of all where the measured one is near zero."]}, "run_times": {"this_property": ["Our DFT code, r²SCAN single point with electric field gradients (10 atoms, 288 k-points): 55 s on 4 vCPUs (Intel Xeon).", "Our DFT code, r²SCAN single point (10 atoms, 288 k-points): 13 s on 16 vCPUs (Intel Xeon).", "Together these used 7.1 vCPU-minutes."]}}